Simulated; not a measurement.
{"property": "capture of carriers at a defect's level", "host": "α-Al₂O₃", "formula": "Al2O3", "space_group": "R-3c", "defect": "C on a site of Al next to Ca on a site of Al", "symbol": "C_Al–Ca_Al", "level": "(+2/+1)", "method": "Every value is calculated by DFT, and not measured, in our plane-wave PAW DFT code. Each is under its method's name: the screened hybrid HSE06; DD-r²SCAN, which is r²SCAN with a share of 1/ε∞ = 0.322 of unscreened exact exchange; the middle-range hybrid HISS; or plain r²SCAN, whose gap is too narrow. The cell has 190 sites, on r²SCAN's lattice, with one mean-value k-point and smooth cutoffs centred on 510 eV (HSE06 and HISS) and 540 eV (DD-r²SCAN and r²SCAN). Each charge's start came from a search of many sites, shapes and spins in r²SCAN and HSE06, on an earlier build. HSE06 relaxed those starts. To find two states that a downhill path joins, one charge's structure is then given the other charge and relaxed. Each method relaxed both states at those spins, and followed each along the line through the minima, with closed shells kept unpolarised. Lower electronic states were searched for at both minima's structures, and not at the other points. The points take a looser SCF tolerance than the default, which moved a test's energy by under 0.2 meV. Where the carrier leaves its orbital on the defect, the difference of the two curves is extended as a straight line. Levels have Kumagai and Oba's correction (Phys. Rev. B 89, 195205), and count from that method's own band edges. The ions beyond the cell are added, as a second vibration that a point charge displaces, to the relaxation energies, Huang–Rhys factors, light, barriers and cross-sections. Cross-sections follow Alkauskas, Yan and Van de Walle (Phys. Rev. B 90, 075202), on each method's anharmonic curves. All take HSE06's electron–phonon coupling with the bands within 26 meV of the edge, uncorrected for the cell's charge, and a point charge's Sommerfeld factor at HSE06's harmonic mean mass. That analysis is by our own code. There is no spin–orbit coupling, dispersion term, vibrational entropy or narrowing of the gap by vibrations.", "lab_check": {"result": "This kind missed most of the marks that were set before it was compared with measurements. Only its levels passed. The figures are HSE06's, mostly for Si, Ge and GaN, and no gate oxide or silicon nitride was checked.", "levels": "Passed in HSE06 and DD-r²SCAN, and missed in the other two. 55 of 57 were found, and missed by 0.13 eV on average (10% of the gap), and by up to 0.67. DD-r²SCAN's missed by 0.13, HISS's by 0.18 and r²SCAN's by 0.28. Differences within a host missed by 0.14 eV, which is 90% of their mean size, though those over 0.2 eV had the right sign in 93% of pairs. The only three in oxides (Ga₂O₃ and ZnO) were all about 0.4 eV too shallow (34 to 71% of their depth). HSE06's gaps of GaN and AlN are 8% too narrow, and the other hybrids' 5 to 16% too wide. Oxides' gaps may be further off.", "relaxation_energies": "Missed. 20 were too large by 0.17 eV on average (53% of the measured mean), as an offset and not a factor, and the other hybrids' were larger still. In GaN about 0.07 eV of that comes from how the measured ones are defined. Changes within a host were good to 28%, and those over 0.1 eV had the right sign in 96% of pairs. Ten phonon energies were 37% too low, largely as they leave out the ions beyond the cell.", "light": "Missed. All 16 energies were too low, by 0.45 eV on average (17%; DD-r²SCAN's missed by 12% and HISS's by 11%) and by up to 1.3 in ZnO, though changes over 0.2 eV within a host all had the right sign. Ten widths in GaN were within 11% on average, but their order was unreliable.", "cross_sections": "Missed badly. 30 of 44 got a value. The 16 that release under three times their relaxation energy were off by a median factor of 10, and by up to 10⁵. The other 14 were off by a median factor of about 6,000, and by up to 10¹⁰ or more, nearly all too low, as were all 7 at attractive centres.", "barriers": "Missed. The cross-sections' own had a value for only 11, which missed by 0.02 eV on average, or as much as their size. Of the 16 classical barriers on the curves, 8 were under 0.1 eV, and the rest were 0.12 to 2.3 eV. So a high barrier or a small cross-section here doesn't show that the real capture is slow."}, "known_error": "A random sample, of 69 levels of 25 defects, was repeated in HSE06 in a cell about twice as large, at one k-point. In gaps over 2 eV the levels moved by 0.3% of the gap on average, the relaxation energies by 1.5% of their mean and the barriers by 5% of theirs. In narrower gaps those were 1.3%, 7% and 27%, the last mostly in a few cases. Cross-sections typically moved under twofold, but at worst by over 10⁵ (in Ge). By the later, fuller set of those repeats, about one in nine distances between the minima, and one in seven Huang–Rhys factors, moved by 10% or more. Searching 26 crossings in all coordinates changed their barriers by about 20% of their mean, and lowered 5 by over 0.1 eV. In a small cell, VASP's HSE06 repeated 172 sums of the two relaxation energies to 0.3% of their mean in the wider gaps, and to 0.5% in the narrower. In one more it ended in another electronic state, and was 55% higher. A barrier that rests on an extended curve is rough. Searching 61 defects again, with three times the random moves, found a lower state at 7 of their 183 stable charges (4%).", "definitions": "Q is the mass-weighted distance along the straight line from the higher charge's minimum (x = 0) to the lower's (x = 1). A charge's relaxation energy is its energy at the other's structure above its own minimum. Its phonon energy is from the cell's curvature along Q about that minimum, and its Huang–Rhys factor counts the phonons in its relaxation. A barrier on the curves is the least classical energy at which the two states meet, with the carrier at its band's edge. Tunnelling or a crossing off the line can make a real activation energy far lower, and a repulsive centre's field adds to it. Marcus's is (released − λ)²/4λ, for the mean relaxation energy λ, where the two are within twofold. A capture is inverted if it releases more than the final charge's relaxation energy. Light's energies are vertical ones, between the level and that band's edge. They're given where they lie in the gap and both charges keep the carrier on the defect, and don't show that it glows. A width is at half height, for a Gaussian. It takes one vibration along the line for all those in the cell, and so is narrower than they would give wherever soft and stiff ones both take part. A cross-section is for direct capture by many phonons alone, into one final structure, and is the coefficient over √(3kT/m), with the density-of-states mass. It leaves out capture through excited or hydrogen-like states, other vibrations, Auger capture and light, so a real one can be far larger. The carrier is taken to be in its band, though many oxides trap holes by themselves. A host's atom between the sites, with an empty site beside it, has sometimes just swung aside by about 1 Å, with its bonds whole. A small v is a vacancy.", "notes_with_values_in_HSE06_unless_they_name_another_method": ["Some of these results are doubtful; see the notes after them."], "band_gap_eV": {"HSE06": 8.11, "DD-r²SCAN": 10.15, "HISS": 9.45, "r²SCAN": 7.15}, "level_above_valence_band_eV": {"HSE06": 0.75, "DD-r²SCAN": 1.77, "HISS": 1.22, "r²SCAN": 0.11}, "distance_between_the_minima_u½Å": {"HSE06": 1.82, "DD-r²SCAN": 1.79, "HISS": 1.8, "r²SCAN": 1.63}, "longest_move_of_an_atom_Å": {"HSE06": 0.2, "DD-r²SCAN": 0.17, "HISS": 0.18, "r²SCAN": 0.19}, "part_of_each_relaxation_energy_from_ions_beyond_the_cell_eV": 0.39, "states": [{"charge": 2, "net_spin_μB": 2, "structure_in_HSE06": "One C lies 0.71 Å from a 6-fold site of Al, with 3 O at 1.26 to 1.31 Å. One Ca lies 0.31 Å from a 6-fold site of Al, with 7 O at 2.06 to 2.88 Å and 1 C at 2.99 Å. Those two atoms are 2.99 Å apart. Of the host's other atoms, these have drawn apart: O–Al from 1.97 to 2.85 Å.", "relaxation_energy_eV": {"HSE06": 1.2, "DD-r²SCAN": 1.57, "HISS": 1.55}, "phonon_energy_meV": {"HSE06": 50, "DD-r²SCAN": 56, "HISS": 56, "r²SCAN": 44}, "Huang_Rhys_factor": {"HSE06": 20.0, "DD-r²SCAN": 25.0, "HISS": 24.0, "r²SCAN": 11.0}}, {"charge": 1, "net_spin_μB": 1, "structure_in_HSE06": "One C lies 0.77 Å from a 6-fold site of Al, with 3 O at 1.24 to 1.31 Å. One Ca lies on a 6-fold site of Al, with 6 O at 2.05 to 2.29 Å and 1 C at 3.01 Å. Those two atoms are 3.01 Å apart. Of the host's other atoms, these have drawn apart: O–Al from 1.97 to 2.67 Å.", "relaxation_energy_eV": {"HSE06": 1.39, "DD-r²SCAN": 1.71, "HISS": 1.72, "r²SCAN": 0.94}, "phonon_energy_meV": {"HSE06": 55, "DD-r²SCAN": 60, "HISS": 60, "r²SCAN": 48}, "Huang_Rhys_factor": {"HSE06": 22.0, "DD-r²SCAN": 25.0, "HISS": 26.0, "r²SCAN": 15.0}}], "electron_capture": {"reaction": "C_Al–Ca_Al(+2) + e⁻ → C_Al–Ca_Al(+1)", "centre": "attractive", "energy_released_eV": {"HSE06": 7.37, "DD-r²SCAN": 8.38, "HISS": 8.23, "r²SCAN": 7.04}, "barrier_rests_on_an_extended_curve_in": "HSE06, DD-r²SCAN, HISS and r²SCAN", "barrier_on_the_curves_eV": {"HSE06": "over 2.5", "DD-r²SCAN": "over 2.5", "HISS": "over 2.5", "r²SCAN": "over 2.5"}, "Marcus's_barrier_eV": {"HSE06": "over 2.5", "DD-r²SCAN": "over 2.5", "HISS": "over 2.5", "r²SCAN": "over 2.5"}, "emitted_light_eV": {"HSE06": 5.97, "DD-r²SCAN": 6.66, "HISS": 6.51, "r²SCAN": 6.1}, "its_width_at_0_K_eV": {"DD-r²SCAN": 0.81, "HISS": 0.81, "r²SCAN": 0.59}, "absorbed_light_that_frees_the_carrier_eV": {"DD-r²SCAN": 9.94}, "doubts_on_the_cross_section": "In HSE06 the capture releases over three times its relaxation energy, where one vibration gives far too little, and other routes usually take over. The coupling was taken at a minimum beyond the stretch over which the curves follow one orbital, so it may be another orbital's. An attractive centre often captures much faster through its hydrogen-like states.", "direct_multiphonon_cross_section_at_300_K_cm²": {"HSE06": "under 1e-24", "DD-r²SCAN": "under 1e-24", "HISS": "under 1e-24", "r²SCAN": "under 1e-24"}, "in_HSE06": {"coupling_eV_per_u½Å": 0.019, "coupling_taken_at": "C_Al–Ca_Al(+1)", "Sommerfeld_factor_at_300_K": 20.0}}, "hole_capture": {"reaction": "C_Al–Ca_Al(+1) + h⁺ → C_Al–Ca_Al(+2)", "centre": "repulsive", "energy_released_eV": {"HSE06": 0.75, "DD-r²SCAN": 1.77, "HISS": 1.22, "r²SCAN": 0.11}, "barrier_rests_on_an_extended_curve_in": "HSE06 and DD-r²SCAN", "barrier_on_the_curves_eV": {"HSE06": 0.07, "DD-r²SCAN": 0.01, "HISS": 0.02}, "Marcus's_barrier_eV": {"HSE06": 0.06, "DD-r²SCAN": 0.0, "HISS": 0.03, "r²SCAN": 0.15}, "emitted_light_eV": {"DD-r²SCAN": 0.21}, "absorbed_light_that_frees_the_carrier_eV": {"HSE06": 2.14, "DD-r²SCAN": 3.49, "HISS": 2.93, "r²SCAN": 1.05}, "doubts_on_the_cross_section": "The coupling was taken at a minimum beyond the stretch over which the curves follow one orbital, so it may be another orbital's. With the coupling at C_Al–Ca_Al(+1) instead, HSE06 gives 9.6e-21 cm², though that coupling may be another orbital's.", "direct_multiphonon_cross_section_at_300_K_cm²": {"HSE06": 5.4e-19, "DD-r²SCAN": 3e-18, "HISS": 1.9e-18, "r²SCAN": 2.9e-20}, "its_range_among_the_hybrids_in_decades": 0.7, "in_HSE06": {"coupling_eV_per_u½Å": 0.019, "coupling_taken_at": "C_Al–Ca_Al(+2)", "Sommerfeld_factor_at_300_K": 0.0013, "coefficient_at_300_K_cm³_per_s": 4.3e-12, "cross_section_cm²": {"150 K": 6.2e-20, "450 K": 1.6e-18}, "its_activation_energy_near_300_K_eV": 0.07}}, "agreement_between_methods": {"the_level_lies": {"in the gap's lower half": "HSE06, DD-r²SCAN, HISS and r²SCAN"}, "the_lower_barrier_on_the_curves_is": {"the hole's": "HSE06, DD-r²SCAN, HISS and r²SCAN"}, "the_electron's_capture_is": {"inverted": "HSE06, DD-r²SCAN, HISS and r²SCAN"}, "the_hole's_capture_is": {"not inverted": "HSE06, HISS and r²SCAN", "inverted": "DD-r²SCAN"}, "range_of_λ_among_the_hybrids_as_percent_of_its_mean": 23}, "atoms_in_HSE06": {"orbital_that_takes_the_carrier": "By Löwdin's projections at x = 0.5 and one k-point, which can make like atoms differ, it has 60% on O11 (mostly p) and 19% on O16 (mostly p), and 5% on the half of the atoms that is furthest from the defect.", "bonds_and_near_distances_that_change_most_Å_from_+2_to_+1": ["O11–O16 2.33 → 2.59", "Al2–O11 1.982 → 1.847", "Al1–O12 1.929 → 2.050", "O16–Al4 2.066 → 1.954", "Al1–O11 1.878 → 1.768", "Al3–O17 1.848 → 1.926", "Al2–O13 1.840 → 1.909"], "columns": "atom | place at x = 0, in Å from the defect's middle | move to x = 1, in Å | moments at x = 0 and 1, in μB | Bader charges likewise", "nearest_atoms": ["C1 | -1.30 -0.65 -0.37 | 0.02 0.01 0.07 | 0.01 0.00 | 2.42 2.42", "Ca1 | 1.30 0.65 0.37 | 0.03 0.05 0.02 | 0.00 0.00 | 1.55 1.55", "O1 | -0.09 -0.70 -0.69 | 0.03 0.01 0.20 | 0.07 0.03 | -1.33 -1.36", "O2 | -1.85 0.50 -0.20 | -0.01 0.01 0.01 | 0.01 0.00 | -1.40 -1.41", "O3 | -1.93 -1.78 -0.17 | 0.00 0.01 0.02 | 0.00 0.00 | -1.45 -1.45", "O4 | 3.25 0.94 -0.24 | 0.02 0.00 0.00 | 0.00 0.00 | -1.67 -1.67", "O5 | 0.18 2.31 -0.28 | 0.00 0.01 0.00 | 0.01 0.01 | -1.67 -1.67", "O6 | 2.02 -0.60 2.09 | -0.01 0.00 0.00 | 0.00 0.00 | -1.69 -1.69", "O7 | -0.26 0.80 2.02 | 0.00 0.01 0.01 | 0.00 0.00 | -1.69 -1.69", "O8 | 2.07 2.08 2.03 | 0.01 0.01 0.01 | 0.00 0.00 | -1.69 -1.69", "O9 | -2.54 -0.64 -2.50 | -0.05 0.03 0.01 | 0.02 0.00 | -1.67 -1.69", "O10 | -0.33 0.87 -2.55 | 0.00 0.00 0.03 | 0.73 0.74 | -1.05 -1.04", "O11 | -0.20 -1.99 -2.66 | -0.09 0.06 0.09 | 0.65 0.01 | -1.12 -1.70", "O12 | 2.63 -1.86 -0.15 | 0.00 -0.01 -0.01 | 0.00 0.00 | -1.72 -1.72", "Al1 | 1.31 -2.03 -1.55 | -0.12 0.02 -0.06 | 0.01 0.00 | 2.59 2.59", "Al2 | -1.14 -0.61 -3.73 | 0.02 -0.05 0.10 | 0.01 0.01 | 2.59 2.59", "Al3 | -1.15 -3.45 -3.27 | 0.07 0.09 0.01 | 0.01 0.00 | 2.59 2.59", "O13 | -1.99 0.80 -4.55 | 0.01 -0.01 0.02 | 0.02 0.02 | -1.71 -1.70", "O14 | -4.20 -0.47 -4.57 | -0.01 0.00 -0.01 | 0.00 0.00 | -1.72 -1.73", "O15 | 0.57 2.06 -4.50 | 0.00 0.00 0.00 | 0.12 0.11 | -1.64 -1.65", "O16 | 0.39 -3.31 -4.49 | 0.00 -0.08 -0.11 | 0.21 0.00 | -1.55 -1.72", "O17 | -1.82 -4.61 -4.54 | 0.01 0.00 0.01 | 0.00 0.00 | -1.73 -1.73", "Al4 | -1.11 -3.32 -5.90 | 0.03 -0.02 0.03 | 0.00 0.00 | 2.59 2.59"]}, "curves_in_HSE06": {"columns": "x | Q in u½Å | the cell's energy in eV above its own minimum, of C_Al–Ca_Al(+2) | of C_Al–Ca_Al(+1). Brackets mark a point that the curve leaves out, as one charge's electrons are changing their state there or before it, and a dash one that wasn't obtained.", "points": ["-1.55 | -2.82 | 2.611 | –", "-1.15 | -2.09 | 1.407 | –", "-0.76 | -1.39 | 0.607 | (2.196)", "-0.38 | -0.69 | 0.147 | (1.517)", "0.00 | 0.00 | 0.000 | (0.998)", "0.25 | 0.45 | 0.062 | 0.634", "0.50 | 0.91 | 0.241 | 0.295", "0.75 | 1.36 | 0.516 | 0.075", "1.00 | 1.82 | (0.804) | 0.000", "1.34 | 2.44 | (1.088) | 0.143", "1.70 | 3.10 | – | 0.604", "2.06 | 3.75 | – | 1.405", "2.44 | 4.44 | – | 2.606"]}, "host_crystal": {"primitive_cell_Å": ["-4.7596 0.0000 0.0000", "2.3798 -4.1219 0.0000", "-2.3798 1.3740 4.3321"], "supercell_matrix": [[-2, -3, -1], [0, 2, -1], [3, 0, -1]], "nearest_image_Å": 12.7, "means_over_directions_in_r²SCAN": {"optical_permittivity": 3.1, "static_permittivity": 10.1, "mean_longitudinal_optical_phonon_meV": 108}, "masses_of_one_band_and_valley_in_HSE06": {"electron": {"density_of_states": 0.38, "harmonic_mean": 0.38}, "hole": {"density_of_states": 2.1, "harmonic_mean": 0.9}}}, "notes_on_the_results": {"notes_with_values_in_HSE06_unless_they_name_another_method": ["The search for starts, in HSE06 or r²SCAN, met a state well under its own lowest C_Al–Ca_Al(+2), at this charge or another, in which the host had rearranged further or another defect had formed. That state wasn't taken as a start.", "This C_Al–Ca_Al(+1) lies 0.08 eV above the lowest that was found at that charge, and so is metastable. The level between the two charges' lowest states is at 0.67 eV from the valence band's edge.", "The search for starts, in HSE06 or r²SCAN, met a state a little under its own lowest C_Al–Ca_Al(+1), at this charge or another, in which the host had rearranged further or another defect had formed. That state wasn't taken as a start.", "In HSE06 the carrier changes its orbital on the defect between the minima. The curves keep to one orbital, so barriers beyond that change are less sure.", "In r²SCAN the carrier moves to other atoms on the way to the conduction band, and the curves follow it. Its first orbital might give a lower barrier."]}, "run_times": ["HSE06 relaxation and search for lower electronic states in our DFT code, 4 runs (190 atoms): 22 to 50 s each on one H100.", "HSE06 in our DFT code: both charges' relaxations, the points of both curves, and the searches for lower electronic states (190 atoms): 192 s on one H100.", "HSE06 relaxation of the perfect supercell, and band edges in the primitive cell, in our DFT code (190 atoms): 22 s on one H200.", "HSE06 electron–phonon couplings with the band edges in our DFT code (190 atoms): 134 s on one H100.", "DD-r²SCAN in our DFT code: both charges' relaxations, the points of both curves, and the searches for lower electronic states (190 atoms): 247 s on one H100.", "DD-r²SCAN relaxation of the perfect supercell, and band edges in the primitive cell, in our DFT code (190 atoms): 14 s on one H200.", "HISS in our DFT code: both charges' relaxations, the points of both curves, and the searches for lower electronic states (190 atoms): 227 s on one H100.", "HISS relaxation of the perfect supercell, and band edges in the primitive cell, in our DFT code (190 atoms): 28 s on one H200.", "r²SCAN in our DFT code: both charges' relaxations, the points of both curves, and the searches for lower electronic states (190 atoms): 916 s on 32 vCPUs (Intel Xeon 6975P-C).", "r²SCAN relaxation of the perfect supercell, and band edges in the primitive cell, in our DFT code (190 atoms): 12 s on 32 vCPUs (AMD EPYC)."]}